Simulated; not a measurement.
{"series": "on β-Si₃N₄(0001) with 6.0 NH₂ and 6.0 NH per nm²: first TaCl₅ binds at N–H and loses Cl as HCl; then NH₃ replaces the grafted group's Cl with NH₂, releasing HCl (four times); and in this step AlL₃ binds at the grafted group's N–H and loses L as HL", "what_changes": "the ligand L", "about": "These values are gathered from the members' own records, and the series may have further members that aren't given here. A pair of members is compared in the methods that have both. The methods disagree on it if two put it in opposite orders, each by more than any stated margin, and it's otherwise too close to tell if one is within that margin. Signs are counted likewise. A percentage is null where the mean size is within the margin. Agreement between methods doesn't show that they're right.", "quantities": [{"quantity": "the barrier from the lowest earlier minimum on the surface to the saddle, in eV", "methods_and_checks": ["Plane-wave PAW DFT on slabs in VASP 6.6.1, with no zero-point terms. A learned potential proposed the structures, r²SCAN+rVV10 converged them, and any other method is a single point on those. This sort of step missed our check against measurements. Against 4 measured apparent activation energies, of silanes with silica's OH and of water with Al–CH₃, with zero-point terms added, r²SCAN+rVV10 was off by 0.27 eV on average (31% of their mean size), and too low in 2. On the same structures the error was 0.26 eV (30%) in HSE06-D3(BJ), 0.28 eV (33%) in rev-vdW-DF2, 0.48 eV (56%) in RPBE. Of 5 differences over 0.3 eV between those cases, r²SCAN+rVV10 had the right sign in 3, and was off by 0.45 eV (55%) on average. One reference was measured in supercritical CO₂, and one is our slope through two measured rates. No barrier of a metal precursor, or on a nitride, was checked. As a rough test of energies, one molecule's ligand exchanges in r²SCAN+rVV10 released this share of a whole cycle's measured heat, which includes the film's condensation: 72% for Al₂O₃. These checks, and any counts of repeated searches, are from calculations in our DFT code, another code. On our DFT code's structures for 81 cases, VASP's barriers and energies differed from that code's by a mean 0.016 eV in r²SCAN+rVV10 (1.4% of their mean size), by 0.009 eV or less in HSE06-D3(BJ) and RPBE (under 1%), and by 0.031 eV in rev-vdW-DF2 (3%). In the 38 quickest of 64 cases that were repeated whole, r²SCAN+rVV10's values differed by a median 0.013 eV (1%). But three of those searches ended with another path or site, and had values up to fourfold, or 1.5 eV, apart. RPBE has no dispersion term, so can put a state that dispersion binds, as it does a large adsorbed molecule, far too high. The methods' agreement is therefore also counted without it. A value “on a cluster” is a hybrid's on the slab, corrected to the named method on a cluster that is cut from it, and so isn't independent of that hybrid's."], "members": [{"member": "Cl (monomer)", "note": "Its own record lists a doubt. Its largest rise ends at a product far above its lowest. Its barrier is out of a deeper well, in which a ligand has passed to the surface.", "r²SCAN+rVV10": 1.37, "HSE06-D3(BJ)": 1.37, "rev-vdW-DF2": 1.28, "RPBE": 1.45, "ωB97M-V on a cluster": 1.54}, {"member": "Me (monomer)", "note": "In such a lowest product the bridging N usually keeps both its H atoms, and the graft can gain a further bond to the surface, which the value includes.", "r²SCAN+rVV10": 1.15, "HSE06-D3(BJ)": 1.25, "rev-vdW-DF2": 1.15, "RPBE": 1.32, "ωB97M-V on a cluster": 1.4}], "agreement": {"margin": 0.03, "all methods but RPBE and ωB97M-V on a cluster": {"on_each_member's_sign": {"agree": 2, "disagree": 0}, "on_each_pair's_order": {"agree": 1, "disagree": 0}}, "all methods": {"on_each_member's_sign": {"agree": 2, "disagree": 0}, "on_each_pair's_order": {"agree": 1, "disagree": 0}}, "HSE06-D3(BJ) against r²SCAN+rVV10": {"on_each_member's_sign": {"agree": 2, "disagree": 0}, "on_each_pair's_order": {"agree": 1, "disagree": 0}, "mean_difference": 0.05, "mean_absolute_difference_as_percent_of_the_mean_size": 4.0, "mean_absolute_difference_in_changes_between_members_as_percent_of_their_mean_size": 45.5}, "rev-vdW-DF2 against r²SCAN+rVV10": {"on_each_member's_sign": {"agree": 2, "disagree": 0}, "on_each_pair's_order": {"agree": 1, "disagree": 0}, "mean_difference": -0.045, "mean_absolute_difference_as_percent_of_the_mean_size": 3.6, "mean_absolute_difference_in_changes_between_members_as_percent_of_their_mean_size": 40.9}, "RPBE against r²SCAN+rVV10": {"on_each_member's_sign": {"agree": 2, "disagree": 0}, "on_each_pair's_order": {"agree": 1, "disagree": 0}, "mean_difference": 0.125, "mean_absolute_difference_as_percent_of_the_mean_size": 9.9, "mean_absolute_difference_in_changes_between_members_as_percent_of_their_mean_size": 40.9}, "ωB97M-V on a cluster against r²SCAN+rVV10": {"on_each_member's_sign": {"agree": 2, "disagree": 0}, "on_each_pair's_order": {"agree": 1, "disagree": 0}, "mean_difference": 0.21, "mean_absolute_difference_as_percent_of_the_mean_size": 16.7, "mean_absolute_difference_in_changes_between_members_as_percent_of_their_mean_size": 36.4}}}, {"quantity": "the largest rise on the whole way from the reactants to the products, any desorption included, in eV", "methods_and_checks": ["Plane-wave PAW DFT on slabs in VASP 6.6.1, with no zero-point terms. A learned potential proposed the structures, r²SCAN+rVV10 converged them, and any other method is a single point on those. This sort of step missed our check against measurements. Against 4 measured apparent activation energies, of silanes with silica's OH and of water with Al–CH₃, with zero-point terms added, r²SCAN+rVV10 was off by 0.27 eV on average (31% of their mean size), and too low in 2. On the same structures the error was 0.26 eV (30%) in HSE06-D3(BJ), 0.28 eV (33%) in rev-vdW-DF2, 0.48 eV (56%) in RPBE. Of 5 differences over 0.3 eV between those cases, r²SCAN+rVV10 had the right sign in 3, and was off by 0.45 eV (55%) on average. One reference was measured in supercritical CO₂, and one is our slope through two measured rates. No barrier of a metal precursor, or on a nitride, was checked. As a rough test of energies, one molecule's ligand exchanges in r²SCAN+rVV10 released this share of a whole cycle's measured heat, which includes the film's condensation: 72% for Al₂O₃. These checks, and any counts of repeated searches, are from calculations in our DFT code, another code. On our DFT code's structures for 81 cases, VASP's barriers and energies differed from that code's by a mean 0.016 eV in r²SCAN+rVV10 (1.4% of their mean size), by 0.009 eV or less in HSE06-D3(BJ) and RPBE (under 1%), and by 0.031 eV in rev-vdW-DF2 (3%). In the 38 quickest of 64 cases that were repeated whole, r²SCAN+rVV10's values differed by a median 0.013 eV (1%). But three of those searches ended with another path or site, and had values up to fourfold, or 1.5 eV, apart. RPBE has no dispersion term, so can put a state that dispersion binds, as it does a large adsorbed molecule, far too high. The methods' agreement is therefore also counted without it. A value “on a cluster” is a hybrid's on the slab, corrected to the named method on a cluster that is cut from it, and so isn't independent of that hybrid's."], "members": [{"member": "Cl (monomer)", "note": "Its own record lists a doubt. Its largest rise ends at a product far above its lowest. Its barrier is out of a deeper well, in which a ligand has passed to the surface.", "r²SCAN+rVV10": 2.23, "HSE06-D3(BJ)": 2.15, "rev-vdW-DF2": 2.07, "RPBE": 1.65, "ωB97M-V on a cluster": 2.17}, {"member": "Me (monomer)", "note": "In such a lowest product the bridging N usually keeps both its H atoms, and the graft can gain a further bond to the surface, which the value includes.", "r²SCAN+rVV10": 1.15, "HSE06-D3(BJ)": 1.25, "rev-vdW-DF2": 1.15, "RPBE": 1.32, "ωB97M-V on a cluster": 1.4}], "agreement": {"margin": 0.03, "all methods but RPBE and ωB97M-V on a cluster": {"on_each_member's_sign": {"agree": 2, "disagree": 0}, "on_each_pair's_order": {"agree": 1, "disagree": 0}}, "all methods": {"on_each_member's_sign": {"agree": 2, "disagree": 0}, "on_each_pair's_order": {"agree": 1, "disagree": 0}}, "HSE06-D3(BJ) against r²SCAN+rVV10": {"on_each_member's_sign": {"agree": 2, "disagree": 0}, "on_each_pair's_order": {"agree": 1, "disagree": 0}, "mean_difference": 0.01, "mean_absolute_difference_as_percent_of_the_mean_size": 5.3, "mean_absolute_difference_in_changes_between_members_as_percent_of_their_mean_size": 16.7}, "rev-vdW-DF2 against r²SCAN+rVV10": {"on_each_member's_sign": {"agree": 2, "disagree": 0}, "on_each_pair's_order": {"agree": 1, "disagree": 0}, "mean_difference": -0.08, "mean_absolute_difference_as_percent_of_the_mean_size": 4.7, "mean_absolute_difference_in_changes_between_members_as_percent_of_their_mean_size": 14.8}, "RPBE against r²SCAN+rVV10": {"on_each_member's_sign": {"agree": 2, "disagree": 0}, "on_each_pair's_order": {"agree": 1, "disagree": 0}, "mean_difference": -0.205, "mean_absolute_difference_as_percent_of_the_mean_size": 22.2, "mean_absolute_difference_in_changes_between_members_as_percent_of_their_mean_size": 69.4}, "ωB97M-V on a cluster against r²SCAN+rVV10": {"on_each_member's_sign": {"agree": 2, "disagree": 0}, "on_each_pair's_order": {"agree": 1, "disagree": 0}, "mean_difference": 0.095, "mean_absolute_difference_as_percent_of_the_mean_size": 9.2, "mean_absolute_difference_in_changes_between_members_as_percent_of_their_mean_size": 28.7}}}, {"quantity": "the saddle's energy from the gas, in eV", "methods_and_checks": ["Plane-wave PAW DFT on slabs in VASP 6.6.1, with no zero-point terms. A learned potential proposed the structures, r²SCAN+rVV10 converged them, and any other method is a single point on those. This sort of step missed our check against measurements. Against 4 measured apparent activation energies, of silanes with silica's OH and of water with Al–CH₃, with zero-point terms added, r²SCAN+rVV10 was off by 0.27 eV on average (31% of their mean size), and too low in 2. On the same structures the error was 0.26 eV (30%) in HSE06-D3(BJ), 0.28 eV (33%) in rev-vdW-DF2, 0.48 eV (56%) in RPBE. Of 5 differences over 0.3 eV between those cases, r²SCAN+rVV10 had the right sign in 3, and was off by 0.45 eV (55%) on average. One reference was measured in supercritical CO₂, and one is our slope through two measured rates. No barrier of a metal precursor, or on a nitride, was checked. As a rough test of energies, one molecule's ligand exchanges in r²SCAN+rVV10 released this share of a whole cycle's measured heat, which includes the film's condensation: 72% for Al₂O₃. These checks, and any counts of repeated searches, are from calculations in our DFT code, another code. On our DFT code's structures for 81 cases, VASP's barriers and energies differed from that code's by a mean 0.016 eV in r²SCAN+rVV10 (1.4% of their mean size), by 0.009 eV or less in HSE06-D3(BJ) and RPBE (under 1%), and by 0.031 eV in rev-vdW-DF2 (3%). In the 38 quickest of 64 cases that were repeated whole, r²SCAN+rVV10's values differed by a median 0.013 eV (1%). But three of those searches ended with another path or site, and had values up to fourfold, or 1.5 eV, apart. RPBE has no dispersion term, so can put a state that dispersion binds, as it does a large adsorbed molecule, far too high. The methods' agreement is therefore also counted without it. A value “on a cluster” is a hybrid's on the slab, corrected to the named method on a cluster that is cut from it, and so isn't independent of that hybrid's."], "members": [{"member": "Cl (monomer)", "note": "Its own record lists a doubt. Its largest rise ends at a product far above its lowest. Its barrier is out of a deeper well, in which a ligand has passed to the surface.", "r²SCAN+rVV10": -1.6, "HSE06-D3(BJ)": -1.6, "rev-vdW-DF2": -1.4, "RPBE": -0.34, "ωB97M-V on a cluster": -1.42}, {"member": "Me (monomer)", "note": "In such a lowest product the bridging N usually keeps both its H atoms, and the graft can gain a further bond to the surface, which the value includes.", "r²SCAN+rVV10": -0.6, "HSE06-D3(BJ)": -0.49, "rev-vdW-DF2": -0.37, "RPBE": 0.65, "ωB97M-V on a cluster": -0.38}], "agreement": {"margin": 0.03, "all methods but RPBE and ωB97M-V on a cluster": {"on_each_member's_sign": {"agree": 2, "disagree": 0}, "on_each_pair's_order": {"agree": 1, "disagree": 0}}, "all methods": {"on_each_member's_sign": {"agree": 1, "disagree": 1}, "on_each_pair's_order": {"agree": 1, "disagree": 0}}, "HSE06-D3(BJ) against r²SCAN+rVV10": {"on_each_member's_sign": {"agree": 2, "disagree": 0}, "on_each_pair's_order": {"agree": 1, "disagree": 0}, "mean_difference": 0.055, "mean_absolute_difference_as_percent_of_the_mean_size": 5.0, "mean_absolute_difference_in_changes_between_members_as_percent_of_their_mean_size": 11.0}, "rev-vdW-DF2 against r²SCAN+rVV10": {"on_each_member's_sign": {"agree": 2, "disagree": 0}, "on_each_pair's_order": {"agree": 1, "disagree": 0}, "mean_difference": 0.215, "mean_absolute_difference_as_percent_of_the_mean_size": 19.5, "mean_absolute_difference_in_changes_between_members_as_percent_of_their_mean_size": 3.0}, "RPBE against r²SCAN+rVV10": {"on_each_member's_sign": {"agree": 1, "disagree": 1}, "on_each_pair's_order": {"agree": 1, "disagree": 0}, "mean_difference": 1.25, "mean_absolute_difference_as_percent_of_the_mean_size": 114.1, "mean_absolute_difference_in_changes_between_members_as_percent_of_their_mean_size": 1.0}, "ωB97M-V on a cluster against r²SCAN+rVV10": {"on_each_member's_sign": {"agree": 2, "disagree": 0}, "on_each_pair's_order": {"agree": 1, "disagree": 0}, "mean_difference": 0.2, "mean_absolute_difference_as_percent_of_the_mean_size": 18.2, "mean_absolute_difference_in_changes_between_members_as_percent_of_their_mean_size": 4.0}}}, {"quantity": "the adsorption energy, in eV", "methods_and_checks": ["Plane-wave PAW DFT on slabs in VASP 6.6.1, with no zero-point terms. A learned potential proposed the structures, r²SCAN+rVV10 converged them, and any other method is a single point on those. This sort of step missed our check against measurements. Against 4 measured apparent activation energies, of silanes with silica's OH and of water with Al–CH₃, with zero-point terms added, r²SCAN+rVV10 was off by 0.27 eV on average (31% of their mean size), and too low in 2. On the same structures the error was 0.26 eV (30%) in HSE06-D3(BJ), 0.28 eV (33%) in rev-vdW-DF2, 0.48 eV (56%) in RPBE. Of 5 differences over 0.3 eV between those cases, r²SCAN+rVV10 had the right sign in 3, and was off by 0.45 eV (55%) on average. One reference was measured in supercritical CO₂, and one is our slope through two measured rates. No barrier of a metal precursor, or on a nitride, was checked. As a rough test of energies, one molecule's ligand exchanges in r²SCAN+rVV10 released this share of a whole cycle's measured heat, which includes the film's condensation: 72% for Al₂O₃. These checks, and any counts of repeated searches, are from calculations in our DFT code, another code. On our DFT code's structures for 81 cases, VASP's barriers and energies differed from that code's by a mean 0.016 eV in r²SCAN+rVV10 (1.4% of their mean size), by 0.009 eV or less in HSE06-D3(BJ) and RPBE (under 1%), and by 0.031 eV in rev-vdW-DF2 (3%). In the 38 quickest of 64 cases that were repeated whole, r²SCAN+rVV10's values differed by a median 0.013 eV (1%). But three of those searches ended with another path or site, and had values up to fourfold, or 1.5 eV, apart. RPBE has no dispersion term, so can put a state that dispersion binds, as it does a large adsorbed molecule, far too high. The methods' agreement is therefore also counted without it. A value “on a cluster” is a hybrid's on the slab, corrected to the named method on a cluster that is cut from it, and so isn't independent of that hybrid's."], "members": [{"member": "Cl (monomer)", "note": "Its own record lists a doubt. Its largest rise ends at a product far above its lowest. Its barrier is out of a deeper well, in which a ligand has passed to the surface.", "r²SCAN+rVV10": -2.81, "HSE06-D3(BJ)": -2.89, "rev-vdW-DF2": -2.57, "RPBE": -1.7, "ωB97M-V on a cluster": -2.85}, {"member": "Me (monomer)", "note": "In such a lowest product the bridging N usually keeps both its H atoms, and the graft can gain a further bond to the surface, which the value includes.", "r²SCAN+rVV10": -1.74, "HSE06-D3(BJ)": -1.74, "rev-vdW-DF2": -1.52, "RPBE": -0.67, "ωB97M-V on a cluster": -1.74}], "agreement": {"margin": 0.03, "all methods but RPBE and ωB97M-V on a cluster": {"on_each_member's_sign": {"agree": 2, "disagree": 0}, "on_each_pair's_order": {"agree": 1, "disagree": 0}}, "all methods": {"on_each_member's_sign": {"agree": 2, "disagree": 0}, "on_each_pair's_order": {"agree": 1, "disagree": 0}}, "HSE06-D3(BJ) against r²SCAN+rVV10": {"on_each_member's_sign": {"agree": 2, "disagree": 0}, "on_each_pair's_order": {"agree": 1, "disagree": 0}, "mean_difference": -0.04, "mean_absolute_difference_as_percent_of_the_mean_size": 1.8, "mean_absolute_difference_in_changes_between_members_as_percent_of_their_mean_size": 7.5}, "rev-vdW-DF2 against r²SCAN+rVV10": {"on_each_member's_sign": {"agree": 2, "disagree": 0}, "on_each_pair's_order": {"agree": 1, "disagree": 0}, "mean_difference": 0.23, "mean_absolute_difference_as_percent_of_the_mean_size": 10.1, "mean_absolute_difference_in_changes_between_members_as_percent_of_their_mean_size": 1.9}, "RPBE against r²SCAN+rVV10": {"on_each_member's_sign": {"agree": 2, "disagree": 0}, "on_each_pair's_order": {"agree": 1, "disagree": 0}, "mean_difference": 1.09, "mean_absolute_difference_as_percent_of_the_mean_size": 47.9, "mean_absolute_difference_in_changes_between_members_as_percent_of_their_mean_size": 3.7}, "ωB97M-V on a cluster against r²SCAN+rVV10": {"on_each_member's_sign": {"agree": 2, "disagree": 0}, "on_each_pair's_order": {"agree": 1, "disagree": 0}, "mean_difference": -0.02, "mean_absolute_difference_as_percent_of_the_mean_size": 0.9, "mean_absolute_difference_in_changes_between_members_as_percent_of_their_mean_size": 3.7}}}, {"quantity": "the reaction energy, in eV", "methods_and_checks": ["Plane-wave PAW DFT on slabs in VASP 6.6.1, with no zero-point terms. A learned potential proposed the structures, r²SCAN+rVV10 converged them, and any other method is a single point on those. This sort of step missed our check against measurements. Against 4 measured apparent activation energies, of silanes with silica's OH and of water with Al–CH₃, with zero-point terms added, r²SCAN+rVV10 was off by 0.27 eV on average (31% of their mean size), and too low in 2. On the same structures the error was 0.26 eV (30%) in HSE06-D3(BJ), 0.28 eV (33%) in rev-vdW-DF2, 0.48 eV (56%) in RPBE. Of 5 differences over 0.3 eV between those cases, r²SCAN+rVV10 had the right sign in 3, and was off by 0.45 eV (55%) on average. One reference was measured in supercritical CO₂, and one is our slope through two measured rates. No barrier of a metal precursor, or on a nitride, was checked. As a rough test of energies, one molecule's ligand exchanges in r²SCAN+rVV10 released this share of a whole cycle's measured heat, which includes the film's condensation: 72% for Al₂O₃. These checks, and any counts of repeated searches, are from calculations in our DFT code, another code. On our DFT code's structures for 81 cases, VASP's barriers and energies differed from that code's by a mean 0.016 eV in r²SCAN+rVV10 (1.4% of their mean size), by 0.009 eV or less in HSE06-D3(BJ) and RPBE (under 1%), and by 0.031 eV in rev-vdW-DF2 (3%). In the 38 quickest of 64 cases that were repeated whole, r²SCAN+rVV10's values differed by a median 0.013 eV (1%). But three of those searches ended with another path or site, and had values up to fourfold, or 1.5 eV, apart. RPBE has no dispersion term, so can put a state that dispersion binds, as it does a large adsorbed molecule, far too high. The methods' agreement is therefore also counted without it. A value “on a cluster” is a hybrid's on the slab, corrected to the named method on a cluster that is cut from it, and so isn't independent of that hybrid's."], "members": [{"member": "Cl (monomer)", "note": "Its own record lists a doubt. Its largest rise ends at a product far above its lowest. Its barrier is out of a deeper well, in which a ligand has passed to the surface.", "r²SCAN+rVV10": -1.29, "HSE06-D3(BJ)": -1.36, "rev-vdW-DF2": -1.15, "RPBE": -0.73}, {"member": "Me (monomer)", "note": "In such a lowest product the bridging N usually keeps both its H atoms, and the graft can gain a further bond to the surface, which the value includes.", "r²SCAN+rVV10": -2.55, "HSE06-D3(BJ)": -2.57, "rev-vdW-DF2": -2.37, "RPBE": -1.96}], "agreement": {"margin": 0.03, "all methods but RPBE": {"on_each_member's_sign": {"agree": 2, "disagree": 0}, "on_each_pair's_order": {"agree": 1, "disagree": 0}}, "all methods": {"on_each_member's_sign": {"agree": 2, "disagree": 0}, "on_each_pair's_order": {"agree": 1, "disagree": 0}}, "HSE06-D3(BJ) against r²SCAN+rVV10": {"on_each_member's_sign": {"agree": 2, "disagree": 0}, "on_each_pair's_order": {"agree": 1, "disagree": 0}, "mean_difference": -0.045, "mean_absolute_difference_as_percent_of_the_mean_size": 2.3, "mean_absolute_difference_in_changes_between_members_as_percent_of_their_mean_size": 4.0}, "rev-vdW-DF2 against r²SCAN+rVV10": {"on_each_member's_sign": {"agree": 2, "disagree": 0}, "on_each_pair's_order": {"agree": 1, "disagree": 0}, "mean_difference": 0.16, "mean_absolute_difference_as_percent_of_the_mean_size": 8.3, "mean_absolute_difference_in_changes_between_members_as_percent_of_their_mean_size": 3.2}, "RPBE against r²SCAN+rVV10": {"on_each_member's_sign": {"agree": 2, "disagree": 0}, "on_each_pair's_order": {"agree": 1, "disagree": 0}, "mean_difference": 0.575, "mean_absolute_difference_as_percent_of_the_mean_size": 29.9, "mean_absolute_difference_in_changes_between_members_as_percent_of_their_mean_size": 2.4}}}]}